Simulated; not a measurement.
{"fragment": "cyclo[CCH2CHCHCH]", "formula": "C5H5", "face": "HfN(100)", "about": "Part of a network of reactions for the thermal atomic layer deposition of HfN on itself. The slab was cut from the crystal at rev-vdW-DF2's lattice (a = 4.529 Å), and is 6.9 Å thick, with its lowest 50% of atoms held and Hf and N outermost. In rev-vdW-DF2 it had the lowest surface energy of 6 endings with the film's own formula, of 6 low-index faces that aren't polar, each in its smallest cell. In rev-vdW-DF2's tests of this slab with Cl, CO and an adatom, a finer k-mesh than the energies' moved an energy of adsorption by up to 0.02 eV (1.1%), a wider cell (where the site was the same) by 0.01 eV (0.6%), and more held layers by 0.07 eV (3.0%), where the percentages are of those energies' mean size. Its low work function can bring the program's warning of density in the vacuum, but 7.5 Å more vacuum moved the energies of NH₃, NH₂ and Br by at most 0.001 eV (0.1% of their binding). Vibrations are taken on a rigid slab, so by the reduced mass the stretch of a bond to one of its N, other than H's, can be a quarter or more too low.", "method": "Plane-wave PAW DFT. rev-vdW-DF2 made the structures and vibrations, from starts that learned potentials proposed, and r²SCAN+rVV10, optB88-vdW and RPBE are single points on those structures. optB88-vdW is close kin to rev-vdW-DF2, so their agreement shows little, and RPBE has no dispersion, so it binds large fragments too weakly. A star marks what is adsorbed. Each fragment is alone in its cell on a clean face, where a film that grows is crowded and rough. Energies are electronic, with no zero-point energy unless they say so. The slab is Hf40N40, with its lowest 40 atoms held, in a cell of 1.03 nm² by 25 Å, with a dipole correction. Its k-mesh is 2×2 shifted for structures and 3×3 for energies, which are extrapolated from a Gaussian smearing of 0.2 eV. Each energy had a search for lower electronic states. rev-vdW-DF2's also tested for a magnet, and the other methods have spin only where it found one. Free molecules and solids were relaxed in rev-vdW-DF2 too, in cells and meshes of their own, and each method has one cutoff for them and the slab. Atoms count as bonded within 1.22 times the sum of their covalent radii plus 0.1 Å, and hollows of different stacking aren't told apart. Wavenumbers are with the slab held still, so by the reduced mass the stretch of a bond to one of its atoms is too low, by up to about half where that atom is much the lighter.", "search": "The learned potential PET-MAD relaxed 112 starts, which were made by docking it at random sites. It then tried 96 changes to the lowest. Another learned potential relaxed 144 more starts. DFT relaxed 5 of the proposed structures.", "known_errors": ["Against 9 binding energies of H, O and small molecules on Ru, Rh and Ir, derived from measurements, the mean absolute error was 0.33 eV (29% of the mean size) in rev-vdW-DF2, 0.49 (43%) in r²SCAN+rVV10, 0.33 (29%) in optB88-vdW and 0.29 (25%) in RPBE. In rev-vdW-DF2, all of them were too strong. RPBE's error is mostly that of NH₃ and two alkanes, which it binds too weakly or not at all. In rev-vdW-DF2, 7 differences between them of over 0.2 eV (0.61 on average) were 25% off, and 100% had the right sign. So rev-vdW-DF2 missed our pass mark (0.2 eV and 25%, with differences under 50% off and 85% right in sign). Trends between faces are barely tested. No measured case had a halogen, a precursor or a large ligand, or was on Mo or a compound.", "A random 75 early fragments were searched again, about three times as hard and from another seed. In rev-vdW-DF2 that found a state over 0.1 eV lower (3% of a mean formation energy) in 6 of them, by at most 0.8 eV. The larger ones among them had had about 50 to 65 starts on PET-MAD, where later ones have 112."], "first_starts_that_became_something_else_on_PET-MAD": {"[C]1[CH2][CH]2[CH][CH]12*": 1}, "formation_energy_eV": {"reaction": "5 CH4(g) → cyclo[CCH2CHCHCH]* + 7.5 H2(g)", "rev-vdW-DF2": 5.33, "r²SCAN+rVV10": 5.58, "optB88-vdW": 5.12, "RPBE": 6.88, "range": "1.76 eV, 31% of their mean size (0.46 eV without RPBE)", "signs": "agree"}, "in_rev-vdW-DF2": {"bonded": "C to 2 Hf (×2); C to 1 Hf (×2)", "bonds_to_the_slab_Å": {"C1–Hf(s)": [2.27, 2.56], "C2–Hf(s)": [2.41], "C4–Hf(s)": [2.38], "C6–Hf(s)": [2.56, 2.68]}, "own_bonds_Å": {"C1–C2": 1.45, "C2–C4": 1.42, "C4–C6": 1.49, "C1–C8": 1.55, "C6–C8": 1.52}, "bader_charge_e": -1.45, "bader_charges_e": {"C1": -0.59, "C2": -0.18, "C4": -0.23, "C6": -0.35, "C8": 0.05}, "work_function_eV": {"clean": 2.87, "with_it": 3.28}, "d_band_centre_of_the_bonded_atoms_when_clean_eV": 1.44, "largest_move_of_a_slab_atom_Å": 0.42, "wavenumbers_cm-1": "109 159 184 256 341 364 455 563 634 668 745 767 820 895 901 932 960 1023 1062 1090 1150 1202 1287 1318 1400 2745 2834 2921 3027 3082", "poses_and_their_eV_above_it_on_the_structures_mesh": [["C to 2 Hf; C to 1 Hf (×3); H to 1 Hf", 0.0], ["C to 2 Hf (×2); C to 1 Hf (×2)", 0.0], ["C to 1 Hf (×2)", 0.09]], "structure_Å": "C1 0.00 0.00 2.03; C2 -1.34 0.28 2.48; H3 -1.77 1.28 2.63; C4 -2.10 -0.92 2.58; H5 -3.09 -1.03 3.03; C6 -1.19 -2.04 2.24; H7 -1.47 -3.02 2.67; C8 0.19 -1.46 2.53; H9 0.46 -1.47 3.61; H10 1.03 -1.99 2.03; Hf(s) 1.11 0.57 0.13; Hf(s) -1.77 -0.54 0.25; Hf(s) -0.88 -3.43 -0.03"}, "run_times": ["a search for a fragment's poses with the learned potential PET-MAD (90 atoms): 552 s on 16 vCPUs (AMD EPYC).", "relaxations with a learned potential, and not DFT (90 atoms): 28 s on one shared H100.", "rev-vdW-DF2 relaxation of a slab, 6 runs (80 to 90 atoms): 41 to 935 s each on 16 vCPUs (AMD EPYC, Intel Xeon).", "rev-vdW-DF2 single point on a slab, with a search for lower electronic states, 4 runs (80 to 90 atoms): 50 to 787 s each on 16 vCPUs (AMD EPYC, Intel Xeon).", "r²SCAN+rVV10 single point on a slab, with a search for lower electronic states, 2 runs (80 to 90 atoms): 165 to 185 s each on 16 vCPUs (AMD EPYC).", "optB88-vdW single point on a slab, with a search for lower electronic states, 2 runs (80 to 90 atoms): 68 to 101 s each on 16 vCPUs (AMD EPYC).", "RPBE single point on a slab, with a search for lower electronic states, 2 runs (80 to 90 atoms): 60 to 118 s each on 16 vCPUs (AMD EPYC, Intel Xeon).", "rev-vdW-DF2 force constants of an adsorbate by finite differences in the DFT code, 2 runs (90 atoms): 714 to 773 s each on 16 vCPUs (AMD EPYC)."]}